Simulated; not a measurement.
{"formula": "LaRh3Si2", "space_group": "Imma", "property": "Seebeck coefficient against doping and temperature", "of": {"carriers": "electrons"}, "method": {"name": "Boltzmann equation at a constant relaxation time, on r²SCAN's bands with spin–orbit coupling", "program": "Our DFT code and BoltzTraP2 26.3.1", "known_error": "In our tests on six undoped semimetals at 300 K, it had the wrong sign in four, and missed the measured coefficients by 9 to 177 μV/K. In later tests with our DFT code on ScAs and WSi₂, whose bands overlap by over 1 eV, it had the right signs, and missed their small coefficients by up to 7 μV/K. Our only test on a doped crystal whose bands overlap by over 0.1 eV in r²SCAN was Cu₃SbSe₄, which is really a semiconductor, and there it missed measured coefficients by up to 340 μV/K."}, "notes": ["Each mass is that of one parabolic band with as many electrons and the same conductivity or Seebeck coefficient. Those are of the electrons alone, and count the undoped crystal's own among them.", "The values without an axis are for grains of all orientations side by side.", "While one sign of carrier conducts, the coefficient depends on how the relaxation time changes with energy, and not on its length. The second set of values has scattering in proportion to the density of states, which in doped crystals missed measurements by more, nearly always falling short, and sometimes had the wrong sign. Among undoped semimetals it had the measured sign in CoSi, NbP, NbAs, TaAs and ScAs, but on r²SCAN's bands not in Fe₂VAl.", "Doping only moves the Fermi level in the static crystal's bands, which is crude at 10²¹ per cm³. Phonon drag and polarons are left out, and whether the crystal can be so doped or so heated isn't calculated."], "caution": "Some of these results are doubtful; see the notes after them.", "structure": {"cell": {"a": 7.143, "b": 9.804, "c": 5.628}, "sites": [["La", "4e", 0, 0.25, 0.7096], ["Rh", "4c", 0.25, 0.25, 0.25], ["Rh", "8f", 0.2837, 0, 0], ["Si", "8h", 0, 0.0776, 0.1975]], "relaxed_in": "r²SCAN", "starting_structure": "a calculated one from the Materials Project"}, "values": {"seebeck_coefficient_microvolt_per_K": null}, "ground_state": {"method": "r²SCAN", "program": "our DFT code", "energy_above_hull_meV_per_atom": 0, "magnetic_order": "none"}, "notes_on_the_results": {"notes": ["The interpolation misses further points by about 13 meV, which is more than our check allows. So the figures are only a guide, and aren't counted as this crystal's values.", "The undoped crystal's own electrons and holes change the coefficient by 10 μV/K or more up to 10²¹ per cm³ at 300 K, up to 10²¹ at 600 K and up to 10²¹ at 900 K, and the second set's often at heavier doping and lower temperature too. Those values, of which some even have their sign reversed, hang on the overlap, and on giving electrons and holes the same relaxation time.", "The bands have an overlap of 0.86 eV, against an overlap of 0.80 eV without spin–orbit coupling. A narrow gap or an overlap can change much with the method, and these results with it. r²SCAN puts empty f bands too low and filled ones too high, so these results would be unreliable if the narrow f bands of La lay near a band edge, which this calculation doesn't tell.", "Within 0.3 eV of their bottom, the conduction bands have minima at the zone-boundary point k = (0, 1, 0) (one valley). Here k is in the reciprocal axes of the conventional cell. Valleys with a barrier of under 15 meV between them count as one.", "BoltzTraP2 interpolated the bands from 775 k-points that symmetry leaves distinct, and misses further points in and around the overlap by about 13 meV.", "If the real crystal has a gap, even HSE06 may leave it too narrow or closed, since the structure was relaxed without one, which can move the bonds that set it.", "The undoped values hang on the overlap, and the coefficient above all on the assumption that electrons and holes have the same relaxation time. At 300, 600 and 900 K the two sets disagree even in its sign, so the bands alone don't settle it.", "No doping that was calculated gives the coefficient the carriers' own sign, so they have no power factor.", "The remaining notes are on the crystal's structure and ground state.", "An estimate puts this formula's other structure higher. It rests on a stored DFT result in ABINIT's r²SCAN, shifted by a fit to the scale of our DFT code's r²SCAN. Only the shift depends on a structure that a learned potential relaxed."]}, "run_times": {"this_property": ["Our DFT code, r²SCAN+SOC single point with band energies, 5 runs (12 atoms, 288 k-points): from 26 s (bands at 38 k-points) to 64 s (bands at 258 k-points) on 16 vCPUs (AMD EPYC), summing to 4.0 min.", "BoltzTraP2, band interpolation and Boltzmann transport (12 atoms, 14 bands, 775 irreducible k-points): 22 s on 4 vCPUs (Intel Xeon).", "BoltzTraP2, band interpolation and search for valleys (12 atoms, 14 bands, 775 irreducible k-points): 15 s on 4 vCPUs (Intel Xeon).", "Together these used 66 vCPU-minutes."]}}